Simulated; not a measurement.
{"formula": "RbTl2NpBr6", "space_group": "P2_1/c", "property": "magnetic ordering temperature, exchange couplings and magnons", "method": {"name": "r²SCAN+U (U = 1 eV on Np) fit to collinear orders' energies, with a classical Monte Carlo", "program": "The DFT code and UppASD 6.0.2", "known_error": "Our tests had too few crystals with such spins to give its error."}, "notes": ["These values belong to the calculated collinear order, which may well not be the real one, and another order would have others.", "The couplings are from the energies of collinear orders, with the relaxed crystal held. 13 runs were made, in cells of up to 40 atoms. The k-meshes have 8 to 12 points.", "The remaining notes are on the crystal's structure and ground state.", "The ground state's moments on neptunium are the spins alone, without the orbital moments that spin–orbit coupling brings. The real moments on neptunium, and their order, may be quite different, or they may vanish.", "With spin–orbit coupling a gap in r²SCAN+U is usually too narrow, so it needn't be nearer the real one than the gap without.", "r²SCAN+U can choose the wrong magnetic order, or give one to a crystal that really has none."], "caution": "Some of these results are doubtful; see the notes after them.", "values": {"curie_temperature_K": null}, "structure": {"cell": {"a": 7.771, "b": 8.835, "c": 13.182, "beta": 120.67}, "sites": [["Rb", "2a", 0, 0, 0], ["Tl", "4e", 0.1969, 0.0785, 0.7278], ["Np", "2d", 0.5, 0, 0.5], ["Br", "4e", 0.1428, 0.1611, 0.4561], ["Br", "4e", 0.2502, 0.7304, 0.4043], ["Br", "4e", 0.4167, 0.0814, 0.2654]], "relaxed_in": "r²SCAN+U (U = 1 eV on Np)", "starting_structure": "a calculated one from the Alexandria database"}, "ground_state": {"method": "r²SCAN+U", "program": "dft", "energy_above_hull_meV_per_atom": 30, "magnetic_order": "ferromagnetic", "kind_of_order_is_decided_in_this_method": false}, "notes_on_the_results": {"notes": ["The fit is too poor for any of the figures below to be given as a value. Such a misfit comes from couplings of more than two spins, from orbitals that are filled differently in different orders, or from longer couplings than could be fitted.", "They are fitted to E = −Σ J e·e over pairs of unit vectors, so a positive J favours parallel spins. There are 4 couplings, out to 8.8 Å, which take in those of longer bonds. Of the couplings, 1 is too small to tell from none, and taken as none. The fit misses the energies by 0.00 meV per spin, where those energies span 0.03 meV per spin. The spins are Np 4.0 μB, by the orders' net moments. Spin–orbit coupling is left out, and the functional describes the f moments of Np badly, so what follows may be far from the truth.", "No coupling reaches 0.01 meV, so its spins are as good as free, and there are no values.", "The remaining notes are on the crystal's structure and ground state.", "The magnetic order is undecided, since the lowest states are too close to rank with confidence. The spins lie 7.8 Å or more apart and hardly couple, so they would be paramagnetic at all but the lowest temperatures."]}, "run_times": {"this_property": ["r²SCAN+U single point, 12 runs (spin-polarised): from 36 s (40 atoms, 9 k-points) to 2.6 min (40 atoms, 8 k-points) on 16 vCPUs, summing to 16 min.", "r²SCAN+U single point (20 atoms, 12 k-points, spin-polarised): 2.1 min on 4 vCPUs (Intel Xeon).", "Together these used 4.4 vCPU-hours."]}}